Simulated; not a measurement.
{"formula": "BiAlO3", "space_group": "R3c", "property": "phonon-limited carrier mobility", "of": {"carriers": "electrons"}, "method": {"name": "Iterated Boltzmann equation with all phonons and electron–phonon matrix elements in PBEsol at the structure given, dipoles and quadrupoles included, on bands that our own script fitted to HSE06's, with spin–orbit coupling in the bands but not in the permittivities", "program": "ABINIT 10.8.3, and our DFT code for HSE06's bands", "known_error": "It leaves out defects, dopants, polarons and two-phonon scattering, and in our tests ten mobilities of crystals without oxygen came out 0.7 to 3.2 times those measured, and those of KTaO₃'s and anatase's electrons, which lie in bands of d states, five and eight times."}, "notes": ["The conductivity mass is the harmonic mean over three axes.", "Values without an axis are means over directions.", "Spin–orbit coupling, which the permittivities lack, can bring the bands' edges up to about 1 eV closer with so heavy an element, so the electronic permittivity may be too low.", "The remaining notes are on the crystal's structure and ground state.", "The measured crystal that matches it was made under high pressure, and may be only metastable at normal pressure.", "A real form can lie above another if it is made at high pressure or temperature. DFT can also misrank two forms, as r²SCAN puts rutile above anatase, and hcp Co above bcc.", "With spin–orbit coupling a gap in r²SCAN is usually too narrow, so it needn't be nearer the real one than the gap without."], "caution": "Some of these results are doubtful; see the notes after them.", "structure": {"cell": {"a": 5.373, "c": 13.357}, "sites": [["Bi", "6a", 0, 0, 0], ["Al", "6a", 0, 0, 0.2241], ["O", "18b", 0.1353, 0.3445, 0.295]], "relaxed_in": "r²SCAN", "starting_structure": "a measured one from the Crystallography Open Database"}, "values": {"drift_mobility_300K_cm2_per_V_s": 72, "drift_mobility_by_axis_300K_cm2_per_V_s": {"a": 73, "c": 69}, "weighted_mobility_300K_cm2_per_V_s": 100, "diffusion_coefficient_300K_cm2_per_s": 1.9, "momentum_relaxation_time_300K_fs": 21, "acoustic_branches_share_of_resistance_to_nearest_5_percent": null, "conductivity_mass_300K_in_electron_masses": 0.51, "conductivity_mass_by_axis_300K_in_electron_masses": {"a": 0.5, "c": 0.53}, "density_of_states_mass_of_all_valleys_300K_in_electron_masses": 1.3, "effective_density_of_states_300K_1e19_per_cm3": 3.6, "modelled_seebeck_coefficient_at_1e18_per_cm3_300K_microvolt_per_K": -440, "modelled_highest_power_factor_300K_microwatt_per_cm_K2": 7.1, "electronic_permittivity": 5.2, "static_permittivity": 37.9, "highest_phonon_energy_meV": 90}, "ground_state": {"method": "r²SCAN", "program": "our DFT code", "energy_above_hull_meV_per_atom": 53, "magnetic_order": "none"}, "notes_on_the_results": {"notes": ["The mobility isn't shown to be converged with the carriers' mesh of wavevectors.", "The power factor isn't converged with the carriers' mesh of wavevectors.", "The electrons lie in three valleys at the zone-boundary point k = (0, 0.5, 1) in the cell's reciprocal vectors.", "The acoustic phonons (the three lowest branches) cause about 15% of the resistance, as found by a run with them alone.", "The permittivities are PBEsol's, with its gap widened by 1.31 eV, as much as HSE06 widens it between PBEsol's edges. 1/ε∞ − 1/ε₀, together with the polar phonons' energy, sets how strongly those of long wavelength scatter. At shorter wavelengths the scattering keeps more of PBEsol's own screening.", "The Seebeck coefficient and the power factor are from a model with these carriers alone, in which the conductivity is a power of the energy, fitted to the Boltzmann equation's solution. The power factor is the highest within the doping that the model covers, at about 2 × 10¹⁹ per cm³. The model leaves out scattering by dopants, screening by their carriers, and phonon drag. In our tests on 19 samples of seven crystals, within the doping that it covers, it gave 0.3 to 1.4 times the measured Seebeck coefficients, and typically 0.8 times. It gave 1.2 to 6 times four measured power factors. Whether a crystal with so wide a gap can be doped that far isn't calculated. With a third as many wavevectors the power factor is 34% higher, so it isn't converged and is probably too high.", "With PBEsol's own bands (conductivity mass 0.54 mₑ) and electronic permittivity (6.0), the mobility would be about the same. With a third as many wavevectors for the carriers, the mobility is 33% higher, so the value isn't converged. That is for the mean. The coarser mesh gives 96 in every direction, so the mobility isn't converged in any direction. That coarser mesh, or one like it, gave the acoustic phonons' share and the values on PBEsol's own bands, which may be far off, so the share isn't among the values.", "So large a static permittivity rests on soft harmonic phonons, in a functional that didn't relax the structure, and may be far off. Seven such crystals got 0.5 to 4.7 times their measured values, and typically 1.2 times.", "The remaining notes are on the crystal's structure and ground state.", "Another structure of this formula, one built by analogy with a form of BiGaO₃, in space group Pcca, lies 7 meV per atom below the crystal.", "Without spin–orbit coupling, a wide gap in r²SCAN of an oxide of Bi is typically within about 10% of the measured edge of absorption."]}, "run_times": {"this_property": ["ABINIT, PBEsol search for band valleys with its ground state (10 atoms, bands with spin–orbit coupling): 45 min on 32 vCPUs (AMD EPYC).", "ABINIT, PBEsol DFPT electron–phonon coupling with its ground state and iterative Boltzmann mobilities (10 atoms, 3×3×3 q-mesh, k-meshes up to 28×28×28 near the band edge, bands with spin–orbit coupling): 2.4 h on 60 vCPUs (AMD EPYC)."]}}